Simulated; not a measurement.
{"formula": "ScZr2Ru", "space_group": "Immm", "property": "Bader charges", "method": {"name": "r²SCAN, with Bader's analysis of the density", "program": "our DFT code", "known_error": "In our tests on over 100 crystals, our DFT code's and VASP's mean charges of an element differed by 0.01 e in the median, and by about 0.3 e at most, in perchlorates, where our DFT code's match a calculation with all the electrons."}, "notes": ["A Bader charge is not an oxidation state: in a salt it's usually smaller, and in an alloy it also counts how the atoms share the space.", "Our own script averages the atoms' charges, and gives any maximum of the density on a bond between two like atoms of a non-metal or metalloid to those atoms.", "Electrons between the atoms, as in an electride, count as an atom's unless the density has a maximum there."], "structure": {"cell": {"a": 3.352, "b": 4.926, "c": 9.866}, "sites": [["Sc", "2a", 0, 0, 0], ["Zr", "4j", 0.5, 0, 0.289], ["Ru", "2c", 0.5, 0.5, 0]], "relaxed_in": "r²SCAN", "starting_structure": "a calculated one from the Alexandria database"}, "values": {"mean_charges_e": {"Sc": 1.42, "Zr": 0.47, "Ru": -2.35}, "mean_basin_volumes_Å3": {"Sc": 12.3, "Zr": 20.1, "Ru": 28.9}}, "ground_state": {"method": "r²SCAN", "program": "our DFT code", "energy_above_hull_meV_per_atom": 19, "magnetic_order": "none"}, "run_times": {"this_property": ["Our DFT code, r²SCAN single point with Bader charges (4 atoms, 2,560 k-points): 20 s on 4 vCPUs (Intel Xeon)."]}}